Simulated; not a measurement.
{"material": "amorphous Ge₂₅Sb₁₄Ga₆Se₅₅", "nominal_atomic_percent": {"Ga": 6.0, "Ge": 25.0, "Sb": 14.0, "Se": 55.0}, "how_its_cells_were_made": "A learned potential (a NEP) cooled 6 melts of about 100 atoms (starting temperature 1200 K) at 0.7 K/ps, under 0.3 GPa, and another, PET-MAD, annealed them. VASP, in r²SCAN+rVV10 without spin, then relaxed each glass's atoms and volume at 0 K. The melts were cooled under a load, which was chosen to bring six trial glasses near their measured densities. So fast a quench leaves more disorder than a real glass has, and the composition may really crystallise or unmix.", "cell": "Number 2 of 6. One cell's values scatter about the glass's.", "atoms_in_the_cell": {"Ga": 6, "Ge": 25, "Sb": 14, "Se": 55}, "structure": {"method": "A learned potential's quench, last relaxed in r²SCAN+rVV10 by our DFT code.", "cubic_cell_side_angstrom": 14.172, "positions_angstrom": {"Ga": [[7.09, 6.36, 11.17], [13.0, 6.91, 6.63], [0.31, 4.78, 1.18], [5.97, 6.76, 4.32], [13.84, 10.82, 5.87], [11.13, 9.39, 6.79]], "Ge": [[10.88, 9.94, 1.07], [6.14, 1.79, 3.31], [3.09, 6.72, 13.18], [9.25, 13.05, 9.72], [3.01, 1.13, 12.6], [5.63, 13.55, 9.52], [2.92, 1.33, 8.8], [8.48, 11.95, 3.38], [3.24, 2.91, 2.55], [0.31, 4.16, 5.18], [14.03, 8.17, 0.81], [7.13, 8.7, 1.92], [11.76, 3.66, 7.51], [4.67, 8.64, 13.33], [9.5, 4.42, 10.22], [10.66, 1.79, 2.28], [6.08, 7.45, 7.67], [3.12, 5.14, 10.05], [3.13, 10.07, 5.13], [8.99, 3.48, 2.82], [11.7, 0.14, 3.83], [13.65, 10.95, 12.71], [2.94, 3.12, 14.11], [8.82, 7.03, 7.72], [3.71, 7.65, 7.05]], "Sb": [[8.86, 0.56, 0.75], [1.93, 13.26, 13.94], [3.86, 3.38, 6.31], [11.63, 13.4, 6.48], [13.41, 14.07, 0.65], [11.78, 1.32, 10.91], [7.3, 10.98, 7.13], [12.44, 7.58, 2.91], [10.53, 10.08, 11.27], [4.95, 12.23, 13.74], [5.97, 10.79, 9.71], [12.61, 7.01, 12.99], [3.09, 13.72, 4.66], [7.63, 6.21, 1.04]], "Se": [[9.4, 3.86, 7.9], [13.11, 5.36, 8.43], [13.95, 13.97, 3.17], [1.87, 6.8, 1.21], [3.72, 10.47, 12.17], [5.15, 6.83, 9.84], [13.42, 9.13, 7.65], [4.46, 4.76, 13.09], [1.64, 2.06, 6.93], [0.14, 6.68, 4.59], [11.47, 11.0, 5.07], [3.38, 13.21, 8.67], [6.3, 5.42, 6.27], [8.34, 13.32, 7.51], [7.68, 2.96, 0.85], [6.95, 13.68, 2.27], [9.23, 1.02, 10.74], [4.73, 11.65, 4.39], [11.34, 11.62, 13.31], [13.15, 9.12, 11.24], [0.54, 12.67, 11.61], [2.91, 9.9, 7.49], [3.59, 7.73, 4.62], [12.55, 1.56, 8.37], [5.12, 0.93, 5.54], [11.46, 12.18, 9.74], [2.31, 5.85, 7.69], [8.07, 2.39, 4.72], [5.44, 5.61, 2.31], [6.94, 8.2, 12.72], [7.95, 11.69, 11.23], [10.3, 8.05, 13.61], [9.27, 9.61, 8.3], [0.7, 3.17, 2.88], [9.42, 6.83, 10.26], [8.42, 10.61, 1.15], [0.62, 10.4, 0.55], [12.04, 3.52, 5.18], [10.73, 7.21, 5.83], [4.88, 9.46, 1.41], [0.79, 3.77, 13.29], [7.49, 4.01, 11.37], [3.31, 0.41, 2.19], [12.14, 2.21, 0.47], [9.11, 5.82, 3.16], [12.18, 5.45, 1.43], [7.27, 8.78, 4.28], [1.74, 7.0, 11.31], [11.5, 3.87, 11.36], [1.11, 10.46, 4.0], [5.19, 0.15, 12.08], [4.86, 2.77, 8.65], [14.14, 12.95, 6.86], [10.59, 12.7, 2.32], [1.68, 1.91, 10.73]]}}, "density": {"method": "The volume that VASP's r²SCAN+rVV10 gave after the learned potential's quench.", "known_error": "It was about 4% under the measured density in 32 chalcogenide glasses and films.", "g_per_cm3": 4.83}, "thermal_conductivity": {"method": "Calculated by the harmonic theory of Allen and Feldman, in r²SCAN+rVV10 without spin, by our plane-wave PAW DFT code. That relaxed the cell's atoms again at its volume, to 0.003 eV/Å, and found its force constants by perturbation theory, at 420 eV and Γ. They were interpolated to 4×4×4 wavevectors. The long-ranged forces of the Born charges are left out in this cell, where the filled and empty levels at that k-point, which may be a defect's, lie within 0.5 eV, and the levels there are smeared by 0.05 eV. A mode's diffusivity sums its couplings to the others by the heat flux, and we gave that sum's delta function a Gaussian's standard deviation of 0.39 meV, which is four spacings of the lower half of the modes. The modes have Bose–Einstein statistics, and the structure is frozen at every temperature. Anharmonicity, the long free paths of sound waves, any electrons' heat and a film's interfaces are left out.", "known_error": "It usually reads low, and it failed its check on changes. For about 35 chalcogenide glasses and films at room temperature, it gave a median of about 0.75 of the measured value, and 0.6 to 1.15 for eight in ten. Most bulk selenides read about 0.7, as did Ge₂Sb₂Te₅, the best-measured film, while one laboratory's films and two Te-rich glasses mostly read high. It followed the changes among bulk Ge–Ga–Se glasses, but among like tellurides it did worse than assuming none. Other temperatures are unchecked, and many such glasses soften or crystallise below 600 K.", "at_300_k_w_per_m_k": 0.168, "along_x_y_and_z_at_300_k_w_per_m_k": [0.161, 0.194, 0.148], "by_temperature_w_per_m_k": {"100 K": 0.151, "150 K": 0.161, "200 K": 0.165, "250 K": 0.167, "300 K": 0.168, "400 K": 0.169, "500 K": 0.169, "600 K": 0.17}}, "run_times": ["r²SCAN+rVV10 relaxation, perturbation theory and Allen–Feldman sums in our DFT code (100 atoms): 4,919 s on 16 vCPUs (AMD EPYC)."]}